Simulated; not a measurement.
{"material": "amorphous SiO₂/largely crystalline HfO₂ with an oxide layer of 50% Ta and 50% W, at 3.6×10¹⁴ cations/cm²", "family": "thinner and thicker dipole layers between amorphous silica and largely crystalline hafnia", "design": {"dopant": "W", "codopant": "Ta", "share": 50, "cations": 4}, "added_cations_1e14_per_cm2": {"Ta": 1.81, "W": 1.81}, "method": "Learned potentials made this structure. NEP89 quenched the two films, and PET-MAD relaxed them, and then, with every mass set to 25 u, melted the middle of the stack at 5000 K, held it at 3200 K for 4.5 ps, cooled it to 1400 K in 9 ps and then to 100 K, and relaxed it. r²SCAN at 500 eV (PAW, Γ point, dipole correction) then relaxed it for up to 12 steps, towards 0.12 eV/Å. Atoms tagged 0 stayed where the potentials put them, and those tagged 2 moved as one body. The undoped stacks' and crystalline oxides' values were calculated beforehand in the DFT code, with the same PAW files. A threshold shift is the vacuum step of a blank, which is the same stack with a layer of HfO₂, less this stack's. The blank's layer has as many cations as this one. What HSE06 adds to the blank is taken from a blank with eight. No cell was tested for whether bonds still join the silica to the hafnia.", "check_against_measurements": "At this dose the method failed its check. With La, Al and Y, mean shifts from the blank were 0.165 V off, where predicting no shift gives 0.166, though the three came out in the measured order. From the stack with no layer, which wasn't the check's zero, they were 0.05 V off. The measured values were interpolated or scaled from other doses, and the other elements and quantities are unchecked at this one. Measured with Ta alone, in other stacks: about +0.1 V from a cap of unknown dose (Sato et al., VLSI Symposium 2008). No measured shift was compared for W.", "limits": "There is no silicon channel, gate metal or fixed charge, and the layer was put at the interface by hand. The potentials have no explicit long-range electrostatics. PET-MAD's energies favour large dipoles more than r²SCAN's do, so it probably exaggerates differences between layers. The slab's free faces can set its gap. The melt's height is fixed by an assumed volume for each oxide, which the added thickness mostly repeats.", "note": "This is one small glass. Its step scatters from glass to glass by 0.6 to 1.2 V, depending on the layer, so only the mean of many is a prediction. A state's shares are as the DFT code divides it among the atoms, and another division would give other shares.", "zero_of_the_shifts": "The blank only adds HfO₂ to HfO₂, which should shift nothing, yet its vacuum step lies 0.21 ± 0.05 V from that of the stack with no layer, for an unknown cause. So the zero of these shifts is unsure by about that much, and those from the blank were mostly more negative than the measured ones. This layer's mean shift is negative from the blank and positive from the stack with no layer, so the calculation doesn't show which way it moves a threshold.", "threshold_shift_of_all_cells_V": {"mean": -0.165, "standard_error": 0.078, "cells": 126, "mean_from_the_stack_with_no_layer": 0.047}, "r2SCAN": {"vacuum_step_hafnia_less_silica_eV": -1.729, "slab_gap_eV": 3.457, "highest_filled_state_shares": {"O": 0.95, "Si": 0.0, "Hf": 0.04, "Ta": 0.01, "W": 0.0}, "lowest_empty_state_shares": {"O": 0.39, "Si": 0.01, "Hf": 0.03, "Ta": 0.11, "W": 0.46}, "threshold_shift_V": 0.647, "largest_force_left_eV_per_angstrom": 0.087, "dopants": {"Ta": {"effective_coordination_number": 4.42, "oxygen_bond_angstrom": 1.902, "share_of_its_oxygens_on_Si": 0.2, "share_of_its_oxygens_on_Hf": 0.6}, "W": {"effective_coordination_number": 4.45, "oxygen_bond_angstrom": 1.837, "share_of_its_oxygens_on_Si": 0.2, "share_of_its_oxygens_on_Hf": 0.4}}, "Si_O_Si_bridges": 45, "oxygens_on_one_Si": 6, "O_O_bonds": 0}, "structure_from_the_learned_potentials": {"cell_angstrom": [10.5, 10.5, 29.0], "elements": "O O Si Si Si Si O Si O O O Si O O O O O O O O Si Si Si Si O O O O O O O Si O O O O O O Si O Si O O O Si Si Si Si O O Si Si Si O O O Si O O O O O O Si Si Si O O O O O O Hf O O O Hf O Hf O O Hf Hf O Hf O O O O Hf O Hf Hf O O O O O O O O O O O O O O O O Hf O O Hf Hf O Hf O O O O Hf Hf Hf O Hf Hf Hf Hf O O O O O O Hf O O O O Hf Hf O O Hf O O O O O Ta W W O O O O O Ta O", "tags": "010000111110011101010010010000100010011011011011111011111011000100110000112111222221222122211122112221212111111212222112121212211211222112112121111111111111111", "positions_angstrom": [[1.488, 1.186, 7.227], [3.488, 1.463, 10.055], [5.208, 3.607, 6.571], [2.001, 6.512, 8.792], [0.108, 1.765, 7.921], [2.524, 10.424, 7.001], [0.058, 4.143, 13.619], [9.412, 10.013, 14.749], [3.284, 3.203, 11.897], [5.167, 9.105, 13.33], [7.409, 4.089, 13.268], [10.142, 4.735, 8.221], [2.964, 9.984, 8.52], [9.15, 7.447, 9.85], [4.719, 9.744, 10.65], [10.265, 8.917, 13.918], [0.076, 7.246, 5.427], [0.092, 6.176, 11.587], [6.92, 10.474, 6.44], [6.389, 0.669, 12.129], [5.449, 0.636, 6.773], [6.545, 5.991, 6.713], [3.881, 4.694, 11.659], [3.738, 6.014, 6.436], [5.057, 3.62, 8.187], [6.614, 4.012, 10.41], [7.717, 6.801, 5.957], [5.443, 2.107, 6.094], [2.614, 6.814, 5.603], [1.752, 9.341, 6.069], [2.127, 7.196, 10.241], [5.653, 4.68, 9.251], [9.348, 0.839, 7.412], [1.266, 7.563, 7.796], [7.973, 9.305, 11.315], [9.539, 5.99, 7.401], [3.376, 6.123, 8.021], [1.806, 8.871, 15.523], [6.817, 4.714, 11.875], [9.103, 8.836, 6.542], [5.017, 10.265, 12.194], [0.104, 1.852, 9.526], [10.342, 3.314, 7.441], [9.129, 1.131, 11.722], [7.92, 0.14, 12.249], [9.23, 7.217, 6.357], [2.916, 1.667, 11.561], [1.104, 8.092, 14.315], [4.322, 5.076, 10.134], [9.263, 4.778, 9.621], [10.472, 0.871, 10.813], [4.172, 0.146, 9.398], [1.627, 6.73, 11.721], [8.125, 10.326, 13.82], [7.892, 5.907, 11.57], [1.78, 7.897, 12.836], [9.242, 6.045, 10.666], [7.96, 9.428, 8.637], [1.343, 1.189, 11.643], [10.228, 9.877, 10.162], [6.523, 4.466, 6.145], [3.907, 4.44, 6.008], [3.986, 0.092, 6.254], [8.828, 9.019, 9.969], [1.427, 7.761, 6.179], [8.323, 10.082, 7.21], [3.757, 0.718, 12.578], [2.675, 5.6, 12.191], [5.176, 6.732, 6.246], [1.083, 5.178, 8.832], [6.45, 5.825, 8.363], [5.37, 0.556, 8.393], [7.406, 1.569, 19.404], [6.494, 6.879, 14.324], [7.475, 4.201, 21.75], [0.814, 8.568, 18.299], [5.509, 9.57, 17.999], [9.25, 5.525, 19.896], [7.476, 7.982, 23.129], [0.48, 6.736, 21.548], [3.975, 4.207, 21.76], [5.726, 5.318, 22.034], [3.974, 7.985, 23.135], [8.977, 7.945, 19.094], [5.726, 0.074, 22.042], [0.476, 4.206, 21.76], [9.225, 1.436, 23.522], [3.916, 3.11, 17.836], [2.224, 1.441, 23.529], [3.975, 2.737, 23.153], [5.726, 1.438, 23.52], [0.34, 6.868, 19.29], [7.436, 6.715, 19.462], [2.261, 3.058, 19.765], [2.226, 9.134, 23.566], [2.225, 3.886, 23.573], [3.949, 7.069, 15.132], [0.415, 0.55, 17.656], [9.222, 3.882, 23.571], [0.478, 9.46, 21.75], [3.968, 1.488, 21.566], [5.903, 8.024, 19.32], [2.224, 6.691, 23.513], [3.99, 0.439, 17.972], [7.474, 1.484, 21.564], [9.214, 2.764, 19.625], [6.026, 4.433, 15.984], [5.706, 5.499, 19.872], [7.515, 5.435, 17.962], [5.708, 4.163, 18.045], [9.074, 9.388, 16.177], [3.963, 6.736, 21.549], [9.392, 9.627, 18.096], [0.477, 7.984, 23.134], [5.728, 9.129, 23.561], [2.226, 0.079, 22.047], [7.476, 9.456, 21.743], [3.585, 8.448, 18.296], [0.828, 6.55, 14.849], [3.974, 9.461, 21.75], [2.391, 9.763, 17.191], [0.475, 2.736, 23.154], [3.937, 1.736, 19.46], [9.227, 6.686, 23.501], [0.576, 1.66, 19.542], [9.225, 5.317, 22.033], [2.225, 5.324, 22.038], [4.109, 6.884, 19.382], [5.668, 0.284, 19.904], [5.728, 3.883, 23.572], [5.723, 2.8, 19.618], [2.178, 0.432, 19.906], [5.724, 6.689, 23.5], [0.477, 1.488, 21.567], [7.475, 2.734, 23.15], [2.197, 5.897, 19.742], [9.363, 0.27, 19.865], [9.224, 9.127, 23.559], [0.379, 5.515, 17.819], [9.124, 4.095, 18.136], [9.227, 0.073, 22.043], [4.022, 5.576, 17.906], [7.474, 6.73, 21.546], [2.312, 4.334, 18.155], [4.334, 9.585, 16.014], [5.29, 5.007, 12.437], [9.61, 3.495, 16.137], [6.252, 8.18, 16.584], [7.44, 2.902, 17.836], [0.718, 1.973, 16.206], [0.119, 4.862, 15.146], [5.175, 8.239, 15.059], [7.423, 10.477, 18.07], [10.194, 0.942, 14.992], [0.643, 2.966, 17.964], [8.877, 5.703, 15.344], [2.293, 1.124, 16.055], [7.146, 5.235, 14.788], [1.604, 3.893, 15.899]]}, "structure_after_r2SCAN": {"cell_angstrom": [10.5, 10.5, 29.0], "elements": "O O Si Si Si Si O Si O O O Si O O O O O O O O Si Si Si Si O O O O O O O Si O O O O O O Si O Si O O O Si Si Si Si O O Si Si Si O O O Si O O O O O O Si Si Si O O O O O O Hf O O O Hf O Hf O O Hf Hf O Hf O O O O Hf O Hf Hf O O O O O O O O O O O O O O O O Hf O O Hf Hf O Hf O O O O Hf Hf Hf O Hf Hf Hf Hf O O O O O O Hf O O O O Hf Hf O O Hf O O O O O Ta W W O O O O O Ta O", "tags": "010000111110011101010010010000100010011011011011111011111011000100110000112111222221222122211122112221212111111212222112121212211211222112112121111111111111111", "positions_angstrom": [[1.488, 1.186, 7.227], [3.493, 1.457, 10.065], [5.208, 3.607, 6.571], [2.001, 6.512, 8.792], [0.108, 1.765, 7.921], [2.524, 10.424, 7.001], [0.114, 4.127, 13.504], [9.42, 9.944, 14.619], [3.302, 3.176, 11.924], [5.214, 9.065, 13.238], [7.484, 4.009, 13.169], [10.142, 4.735, 8.221], [2.964, 9.984, 8.52], [9.173, 7.45, 9.837], [4.722, 9.722, 10.622], [10.262, 8.856, 13.769], [0.076, 7.246, 5.427], [0.118, 6.179, 11.57], [6.92, 10.474, 6.44], [6.377, 0.687, 12.078], [5.449, 0.636, 6.773], [6.545, 5.991, 6.713], [3.904, 4.662, 11.67], [3.738, 6.014, 6.436], [5.057, 3.62, 8.187], [6.636, 3.989, 10.371], [7.717, 6.801, 5.957], [5.443, 2.107, 6.094], [2.614, 6.814, 5.603], [1.752, 9.341, 6.069], [2.163, 7.191, 10.23], [5.653, 4.68, 9.251], [9.348, 0.839, 7.412], [1.266, 7.563, 7.796], [7.962, 9.301, 11.286], [9.539, 5.99, 7.401], [3.376, 6.123, 8.021], [1.794, 8.843, 15.424], [6.851, 4.687, 11.825], [9.103, 8.836, 6.542], [5.025, 10.256, 12.15], [0.113, 1.852, 9.524], [10.342, 3.314, 7.441], [9.115, 1.132, 11.69], [7.901, 0.144, 12.199], [9.23, 7.217, 6.357], [2.915, 1.65, 11.568], [1.111, 8.064, 14.212], [4.333, 5.058, 10.147], [9.27, 4.78, 9.619], [10.473, 0.871, 10.804], [4.172, 0.146, 9.398], [1.662, 6.711, 11.696], [8.099, 10.294, 13.762], [7.905, 5.907, 11.55], [1.848, 7.904, 12.771], [9.263, 6.051, 10.656], [7.96, 9.428, 8.637], [1.338, 1.186, 11.647], [10.233, 9.876, 10.157], [6.523, 4.466, 6.145], [3.907, 4.44, 6.008], [3.986, 0.092, 6.254], [8.838, 9.017, 9.956], [1.427, 7.761, 6.179], [8.323, 10.082, 7.21], [3.752, 0.674, 12.565], [2.695, 5.576, 12.182], [5.176, 6.732, 6.246], [1.083, 5.178, 8.832], [6.45, 5.825, 8.363], [5.37, 0.556, 8.393], [7.43, 1.457, 19.22], [6.542, 6.81, 14.204], [7.494, 4.076, 21.562], [0.834, 8.476, 18.164], [5.539, 9.459, 17.84], [9.273, 5.399, 19.702], [7.494, 7.856, 22.941], [0.499, 6.61, 21.359], [3.994, 4.081, 21.571], [5.745, 5.192, 21.845], [3.992, 7.859, 22.946], [8.996, 7.817, 18.901], [5.744, -0.052, 21.853], [0.494, 4.08, 21.571], [9.244, 1.31, 23.334], [3.939, 3.019, 17.667], [2.243, 1.315, 23.341], [3.994, 2.611, 22.965], [5.744, 1.312, 23.331], [0.356, 6.751, 19.1], [7.453, 6.598, 19.277], [2.278, 2.948, 19.582], [2.244, 9.008, 23.378], [2.244, 3.76, 23.384], [3.953, 6.987, 14.943], [0.415, 0.467, 17.49], [9.24, 3.756, 23.383], [0.497, 9.334, 21.561], [3.986, 1.362, 21.378], [5.923, 7.9, 19.149], [2.242, 6.565, 23.324], [4.04, 0.354, 17.804], [7.492, 1.358, 21.376], [9.231, 2.65, 19.453], [6.044, 4.341, 15.826], [5.729, 5.377, 19.686], [7.537, 5.334, 17.773], [5.73, 4.058, 17.863], [9.107, 9.286, 16.033], [3.982, 6.61, 21.36], [9.418, 9.514, 17.942], [0.496, 7.858, 22.946], [5.746, 9.004, 23.373], [2.244, -0.046, 21.859], [7.494, 9.33, 21.555], [3.597, 8.363, 18.17], [0.844, 6.52, 14.74], [3.992, 9.335, 21.561], [2.416, 9.696, 17.09], [0.494, 2.611, 22.966], [3.965, 1.644, 19.283], [9.245, 6.56, 23.313], [0.592, 1.558, 19.364], [9.244, 5.191, 21.845], [2.244, 5.198, 21.85], [4.13, 6.775, 19.203], [5.693, 0.165, 19.731], [5.747, 3.757, 23.384], [5.752, 2.687, 19.436], [2.193, 0.308, 19.698], [5.742, 6.563, 23.312], [0.496, 1.362, 21.378], [7.494, 2.609, 22.962], [2.21, 5.78, 19.547], [9.378, 0.155, 19.694], [9.243, 9.001, 23.371], [0.391, 5.436, 17.601], [9.138, 3.984, 17.962], [9.246, -0.052, 21.854], [4.047, 5.487, 17.722], [7.492, 6.604, 21.357], [2.341, 4.232, 17.964], [4.352, 9.482, 15.88], [5.331, 4.954, 12.43], [9.65, 3.408, 15.968], [6.269, 8.063, 16.455], [7.47, 2.794, 17.657], [0.752, 1.889, 16.052], [0.157, 4.824, 15.042], [5.194, 8.146, 14.922], [7.451, 10.371, 17.9], [10.233, 0.855, 14.842], [0.649, 2.883, 17.81], [8.911, 5.634, 15.252], [2.34, 1.074, 15.936], [7.184, 5.167, 14.671], [1.644, 3.828, 15.767]]}, "run_times": ["melt and quench of 2 cells with the learned potential PET-MAD, 64 runs (159 atoms): 2,509 to 5,052 s each on 4 vCPUs (AMD EPYC, Intel Xeon).", "r²SCAN relaxation, 128 runs (159 atoms): 104 to 680 s each on 16 vCPUs (AMD EPYC, Intel Xeon).", "HSE06 single point, 4 runs (159 atoms): 399 to 726 s each on 16 vCPUs (AMD EPYC)."]}